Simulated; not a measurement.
{"material": "amorphous Si₇₀H₁₆N₁₄ at 2.475 g/cm³", "family": "covalent amorphous films", "design": {"base": "Si", "second": "N", "second_percent": 14, "third": "H", "third_percent": 16, "fourth": null, "fourth_percent": 0, "packing": 104}, "nominal_atomic_percent": {"H": 16.0, "N": 14.0, "Si": 70.0}, "method": "Learned potentials (NEPs) cooled 6 melts of about 113 atoms (starting temperature 2600 to 3100 K) at 5.7 to 110 K/ps, at the design's density. Of several coolings of each, the amorphous one of lowest energy was annealed by the learned potential PET-MAD. The amorphous ones were 6 from NEP89. r²SCAN+rVV10 then relaxed each glass's atoms at 0 K. Springs hindered gas molecules from forming while it was hot, and where there is Si they also hinder any O from bonding to C or H. The density is an input. So fast a quench leaves far more dangling bonds than a real film has, and the composition may really crystallise or unmix. VASP then calculated the cells in r²SCAN+rVV10 at one k-point, without spin. A cell counts as relaxed if no force is over 0.15 eV/Å. A learned potential proposes how the ions follow a strain or a field, and directions in which it slides are pinned. That can leave one cell's modulus a fifth too high. The moduli are Voigt's averages, an upper bound. Neighbours are counted within 0.4 Å of the sum of their covalent radii but not across four-membered rings, and their means are over the atoms other than hydrogen. The mean bond length averages each kind of bond's median, and leaves out bonds to hydrogen. The formation energy is from the elements' crystals and molecules, whose runs had their own cutoff and k-meshes, with no correction. The electrons' responses are plain r²SCAN's. The spectrum is of independent electrons on a finer mesh, with the empty bands raised by HSE06's shift. The index is at 633 nm, from ε∞ in a finite field, with that spectrum's dispersion. A defect's absorption can pull a cell's index below √ε∞.", "check_against_measurements": {"summary": "Against measurements on deposited films, at their measured densities, this method's mean error, and its root-mean-square error in a change, were: Young's modulus 15% high and 31% (9 cases, and 4 with no value); index 31% high and 76% (10 cases, and 7 with no value); dielectric constant κ 4% low and 23% (13 cases, and 1 with no value). Over amorphous materials of all sorts, they were 1% high and 2% for 50 bond lengths, and 1% high and 13% for 53 coordination numbers. The index did no better than predicting no change. No formation energy or thermal conductivity was compared.", "properties": {"Young's modulus": {"bar": "missed, with an error in a change of 31%, against a bar of 22% and 143% for predicting no change", "least_change_taken_as_resolved": "37%"}, "dielectric constant κ": {"bar": "missed, with an error in a change of 23%, against a bar of 15% and 40% for predicting no change", "least_change_taken_as_resolved": "27%"}, "mean bond length": {"bar": "missed, with an error in a change of 2.7% among films, against a bar of 2% and 22% for predicting no change", "least_change_taken_as_resolved": "4%"}, "mean coordination number": {"bar": "missed, with an error in a change of 13% (15% among films), against a bar of 10% and 69% for predicting no change", "least_change_taken_as_resolved": "17%"}}, "failed": {"refractive index": "an error in a change of 76%, against a bar of 3.5% and 18% for predicting no change"}}, "density_g_per_cm3": {"mean": 2.475, "standard_error": 0.0, "cells": 6}, "youngs_modulus_gpa": {"mean": 118.744, "standard_error": 1.551, "cells": 6}, "mean_coordination": {"mean": 3.853, "standard_error": 0.017, "cells": 6}, "mean_bond_length_angstrom": {"mean": 2.178, "standard_error": 0.003, "cells": 6}, "formation_energy_ev_per_atom": {"mean": -0.021, "standard_error": 0.004, "cells": 6}, "pressure_gpa": {"mean": 4.141, "standard_error": 0.281, "cells": 6}, "reuss_lower_bound_on_youngs_modulus_gpa": 114.911, "neighbours": {"H": {"N": {"number": 0.046, "median_distance_angstrom": 1.018}, "Si": {"number": 1.0, "median_distance_angstrom": 1.489}}, "N": {"H": {"number": 0.053, "median_distance_angstrom": 1.018}, "Si": {"number": 2.958, "median_distance_angstrom": 1.744}}, "Si": {"H": {"number": 0.229, "median_distance_angstrom": 1.489}, "N": {"number": 0.59, "median_distance_angstrom": 1.744}, "Si": {"number": 3.202, "median_distance_angstrom": 2.337}}}, "notes_on_the_results": {"remarks": ["Cell 1 gave no response to a field. Its gap in r²SCAN is under 0.25 eV, which is too narrow for a finite field.", "Cell 2 gave no response to a field. Its gap in r²SCAN is under 0.25 eV, which is too narrow for a finite field.", "Cell 4 gave no response to a field. Its ε∞ was very uneven or far too large, as a level in the gap can make it, and is left out.", "HSE06's highest filled and lowest empty levels at Γ, which may be a defect's, lie 0.40, 0.35, 0.73, 0.53 eV apart in the cells. It puts the six levels on each side of the gap 0.35 eV further apart, on average, than r²SCAN does."]}, "run_times": ["melt and quenches on learned NEPs in LAMMPS, and an anneal on PET-MAD-S 1.6, 6 runs (113 to 114 atoms): 5,724 to 7,188 s each on 4 vCPUs (AMD EPYC).", "r²SCAN+rVV10 relaxation in VASP, 6 runs (113 to 114 atoms): 488 to 1,076 s each on 16 vCPUs (AMD EPYC, Intel Xeon).", "r²SCAN response to a field in VASP, with no result, 2 runs: 124 to 162 s each on 16 vCPUs (AMD EPYC).", "r²SCAN+rVV10 elastic constants in VASP, 6 runs (113 to 114 atoms): 1,328 to 3,976 s each on 16 vCPUs (AMD EPYC).", "HSE06 levels in VASP, 4 runs (113 to 114 atoms): 105 to 191 s each on 16 vCPUs (AMD EPYC).", "r²SCAN optical spectrum in VASP, 4 runs (113 to 114 atoms): 715 to 962 s each on 16 vCPUs (AMD EPYC).", "r²SCAN response to a field in VASP, 2 runs (113 to 114 atoms): 2,896 to 3,260 s each on 16 vCPUs (AMD EPYC).", "r²SCAN+rVV10 force constants in VASP, 2 runs (113 to 114 atoms): 621 to 831 s each on 16 vCPUs (AMD EPYC, Intel Xeon)."]}